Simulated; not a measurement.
{"formula": "Ag2P3O9", "space_group": "P6_3/mcm", "property": "magnetic ground state among collinear orders", "method": {"name": "r²SCAN", "program": "dft", "known_error": "On oxides and halides that come out as metals without a U in our tests, it told rightly whether a magnet has a net moment or is an antiferromagnet in 25 of 44, and gave moments to 32 of 38 that have no magnetic order. Its competing phases and elements may have used any of our builds. Put on one zero, their energies agreed within 0.13 meV per atom in nine of ten, but about one magnetic run in fifty ended in another state."}, "notes": ["The moments are spins alone, and a site's is that within a sphere whose radius is about 0.4 of its atom's shortest bond.", "A label such as O2 counts that element's sites, in the structure's order.", "Without a U, r²SCAN can turn an insulating oxide or halide with moments into a metal.", "r²SCAN can give a metal moments that are too large, or that the real one lacks, and can choose the wrong order."], "caution": "Some of these results are doubtful; see the notes after them.", "structure": {"cell": {"a": 6.63, "c": 9.698}, "sites": [["Ag", "4d", "1/3", "2/3", 0], ["P", "6g", 0.2579, 0, 0.25], ["O", "6g", 0.7821, 0, 0.25], ["O", "12k", 0.3732, 0, 0.1174]], "relaxed_in": "r²SCAN", "starting_structure": "a calculated one from the Alexandria database"}, "values": {"magnetic_order": "ferromagnetic", "kind_of_order_is_decided_in_this_method": false, "net_moment_μB_per_formula_unit": 1.0, "magnetisation_T": 0.063, "site_moments_μB": {"Ag": 0.29, "O2": 0.05}, "spin_polarisation_at_fermi_level_percent": -96, "whole_band_gap_of_the_insulating_spin_eV": 3.52, "list_of_orders": [{"order": "parallel spins", "energy_meV_per_magnetic_atom": 0}, {"order": "spins opposed in none of the Ag–Ag pairs at 3.83 Å and half at 4.85 Å", "energy_meV_per_magnetic_atom": 8.0}, {"order": "spins opposed in 1/3 of the Ag–Ag pairs at 3.83 Å and none at 4.85 Å", "energy_meV_per_magnetic_atom": 13.0}, {"order": "spins opposed in 1/3 of the Ag–Ag pairs at 3.83 Å and half at 4.85 Å", "energy_meV_per_magnetic_atom": 15.7}]}, "ground_state": {"method": "r²SCAN", "program": "dft", "energy_above_hull_meV_per_atom": 3}, "notes_on_the_results": {"notes": ["By their coarse meshes of k-points, the list's energies can be several meV off.", "The polarisation is averaged over about 0.1 eV, and is negative since it favours the minority spin.", "The magnetic order is undecided, since the lowest states are too close to rank with confidence. One of them has opposed spins and no net moment, and the values are for another.", "No state is clearly lower than this one, of those found from 13 collinear starts. The list's distances and energies, per Ag, are from rougher runs with fewer k-points, on the structure relaxed from parallel spins. With the two compared states relaxed and with the full k-points, the best other state (spins opposed in 1/3 of the pairs at 3.83 Å and none at 4.85 Å) lies 0.3 meV per Ag lower. That is so slight that parallel spins are shown by convention. The list leaves out further states, from +17.1 up.", "The best other state, which lay at +13.0 meV per Ag in the rougher runs, has relaxed into a structure that differs from the ground state's by a strain of up to 1.6% and shifts of up to 0.13 Å. A start with parallel spins that is relaxed from there reaches no clearly lower form.", "The Ag ions lie on a symmetry axis and, by a rough count from the net moment, may have their d level partly filled, and no run started from a Jahn–Teller distortion that alternates from ion to ion. So r²SCAN could have missed a gap that needs such a distortion, or an order of the orbitals or charges.", "It is a half-metal, with its gap in the majority spin."]}}